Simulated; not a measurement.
{"formula": "NaLaUS4", "space_group": "Imma", "property": "magnetic ground state among collinear orders", "method": {"name": "r²SCAN+rVV10", "program": "dft", "known_error": "On compounds of Ce, Yb and the actinides in our tests, it told rightly whether a magnet has a net moment or is an antiferromagnet in 29 of 41, and gave moments to 30 of 43 that have no magnetic order. Its competing phases and elements may have used any of our builds. Put on one zero, their energies agreed within 0.13 meV per atom in nine of ten, but about one magnetic run in fifty ended in another state."}, "notes": ["The moments are spins alone, and a site's is that within a sphere whose radius is about 0.4 of its atom's shortest bond.", "A label such as S1 counts that element's sites, in the structure's order.", "The values with spin–orbit coupling rest on a further run, with no atom moved and the spins started along c. All the others leave it out. A small change in an actinide's spin doesn't show that the coupling matters little.", "A partly filled 5f shell has several states in r²SCAN, and a calculation can end in one that is up to 0.1 eV per atom above the lowest, with another gap and another ranking of the magnetic orders.", "The moments on uranium are the spins alone, without the orbital moment, which opposes the spin and is usually as large or larger. The real moments on uranium, and their order, may be quite different, or they may vanish.", "r²SCAN puts the filled 5f levels of uranium too high and the empty ones too low, so the real gap may be much wider than r²SCAN's."], "caution": "Some of these results are doubtful; see the notes after them.", "structure": {"cell": {"a": 8.196, "b": 8.403, "c": 11.815}, "sites": [["Na", "4e", 0, 0.25, 0.6229], ["La", "4a", 0, 0, 0], ["U", "4c", 0.25, 0.25, 0.25], ["S", "8h", 0, 0.0339, 0.2441], ["S", "8i", 0.2365, 0.25, 0.0224]], "relaxed_in": "r²SCAN+rVV10", "starting_structure": "a calculated one from the Alexandria database"}, "values": {"magnetic_order": "ferromagnetic", "kind_of_order_is_decided_in_this_method": false, "net_moment_μB_per_formula_unit": 2.0, "magnetisation_T": 0.11, "site_moments_μB": {"U": 1.9, "S1": -0.05, "S2": -0.03}, "with_spin_orbit": {"sizes_of_spin_moments_μB": {"U": 1.78}, "net_spin_moment_μB_per_formula_unit": 1.9}, "without_it_on_the_same_k_points": {"sizes_of_spin_moments_μB": {"U": 1.9}, "net_spin_moment_μB_per_formula_unit": 2.0}, "list_of_orders": [{"order": "parallel spins", "energy_meV_per_magnetic_atom": 0}, {"order": "spins opposed in none of the U–U pairs at 4.10 Å and half at 7.25 Å", "energy_meV_per_magnetic_atom": 1.3}, {"order": "spins opposed in none of the U–U pairs at 4.10 Å and all at 7.25 Å", "energy_meV_per_magnetic_atom": 2.7}, {"order": "spins opposed in half of the U–U pairs at 4.10 Å and half at 7.25 Å", "energy_meV_per_magnetic_atom": 10.1}, {"order": "spins opposed in all of the U–U pairs at 4.10 Å and half at 7.25 Å", "energy_meV_per_magnetic_atom": 14.7}]}, "ground_state": {"method": "r²SCAN+rVV10", "program": "dft", "energy_above_hull_meV_per_atom": 127}, "notes_on_the_results": {"notes": ["By their coarse meshes of k-points, the list's energies can be several meV off.", "The magnetic order is undecided, since the lowest states are too close to rank with confidence. One of them has opposed spins and no net moment, and the values are for another.", "This is the lowest state found from nine collinear starts. The list's distances and energies, per U, are from rougher runs with fewer k-points, on the structure relaxed from parallel spins. With the full k-points, and relaxed only where that promised a gain, the best other state lies 1.3 meV per U higher. The gap depends on the order: in r²SCAN+rVV10 and on the same k-points, another state, with opposed spins and no net moment, has a gap of 0.28 eV. The list leaves out further states, from +22 up."]}}